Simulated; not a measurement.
{"formula": "Nb5RhIr4", "space_group": "P4/mmm", "property": "relaxed structure and formation energy", "method": {"name": "r²SCAN", "program": "dft", "known_error": "On alloys and other crystals with few anions or none in our tests, it missed measured formation enthalpies by 0.05 eV per atom and volumes by 1.5% on average. Its competing phases and elements may have used any of our builds. Put on one zero, their energies agreed within 0.13 meV per atom in nine of ten, but about one magnetic run in fifty ended in another state."}, "notes": ["A learned potential took the relaxation's first steps, and DFT finished it. No distortion of lower symmetry was looked for, except any that an order of spins or orbitals brings, so the crystal may be unstable against one.", "The values with spin–orbit coupling rest on a further run, with no atom moved. All the others leave it out.", "The hull is built from a list of measured and predicted phases of these elements, in the same method. Most of those were relaxed by a learned potential and then loosely by DFT, which in a few left the potential's cell as it was.", "In our tests the cohesive energies of 22 transition metals missed by 0.4 eV per atom on average, and a compound carries its elements' errors in proportion.", "The states at the Fermi level are averaged over about 0.1 eV.", "A label such as Nb1 counts that element's sites, in the structure's order.", "The formation energy is relative to bcc Nb, fcc Rh and fcc Ir.", "Our list of phases has no other structure of this formula, so none was compared."], "structure": {"cell": {"a": 2.86, "c": 19.309}, "sites": [["Nb", "1a", 0, 0, 0], ["Nb", "2g", 0, 0, 0.2004], ["Nb", "2g", 0, 0, 0.4002], ["Rh", "1d", 0.5, 0.5, 0.5], ["Ir", "2h", 0.5, 0.5, 0.1], ["Ir", "2h", 0.5, 0.5, 0.301]], "relaxed_in": "r²SCAN", "before_relaxation": {"source": "a calculated one from the Alexandria database", "space_group": "P4/mmm", "cell": {"a": 2.888, "c": 19.37}, "sites": [["Nb", "1a", 0, 0, 0], ["Nb", "2g", 0, 0, 0.2005], ["Nb", "2g", 0, 0, 0.4003], ["Rh", "1d", 0.5, 0.5, 0.5], ["Ir", "2h", 0.5, 0.5, 0.1], ["Ir", "2h", 0.5, 0.5, 0.3011]]}}, "values": {"formation_energy_eV_per_atom": -0.562, "energy_above_hull_meV_per_atom": 14, "cohesive_energy_eV_per_atom": 7.17, "band_gap_eV": 0.0, "states_at_fermi_level_per_eV_per_atom": 0.77, "unenhanced_sommerfeld_coefficient_mJ_per_K2_per_mol_of_atoms": 1.82, "density_g_per_cm3": 14.05, "volume_Å3_per_atom": 15.8, "magnetic_order": "none", "formation_energy_with_spin_orbit_eV_per_atom": -0.559, "band_gap_with_spin_orbit_eV": 0.0, "states_at_fermi_level_with_spin_orbit_per_eV_per_atom": 0.79, "dimensions_of_bonding": 3, "is_polar": false, "nearest_neighbours_Å": {"Nb–Ir": 2.79, "Nb–Rh": 2.79}, "neighbours": {"Nb1": "8 Ir at 2.80 Å and 4 Nb at 2.86 Å [cuboctahedron]", "Nb2": "8 Ir at 2.80 Å and 4 Nb at 2.86 Å [cuboctahedron]", "Nb3": "4 Ir at 2.79 Å, 4 Rh at 2.79 Å and 4 Nb at 2.86 Å [cuboctahedron]", "Rh": "8 Nb at 2.79 Å and 4 Rh at 2.86 Å [cuboctahedron]", "Ir1": "8 Nb at 2.80 Å and 4 Ir at 2.86 Å [cuboctahedron]", "Ir2": "8 Nb (4 at 2.79 and 4 at 2.80 Å) and 4 Ir at 2.86 Å [cuboctahedron]"}, "shortest_distances_of_other_pairs_Å": {"Rh–Ir": 3.84}, "lowest_mixture_of_other_formulas": [{"formula": "NbIr", "space_group": "Cmcm", "share_of_atoms": 0.733, "formation_energy_eV_per_atom": -0.59}, {"formula": "Nb3Ir", "space_group": "Pm-3n", "share_of_atoms": 0.133, "formation_energy_eV_per_atom": -0.487, "structure_is_from": "the Materials Project"}, {"formula": "NbRh3", "space_group": "P6_3/mmc", "share_of_atoms": 0.133, "formation_energy_eV_per_atom": -0.582, "structure_is_from": "the Materials Project"}], "energy_above_that_mixture_meV_per_atom": 14}, "notes_on_the_results": {"notes": ["No lower state came from starting with parallel or opposed spins."]}, "run_times": {"relaxation_and_ground_state": ["The learned potential PET-MAD, first guess at the structure, which DFT may not use (10 atoms): 15 s on 4 vCPUs (AMD EPYC).", "r²SCAN single point, 22 runs: from 9 s (10 atoms, 196 k-points, light settings) to 29 s (20 atoms, 98 k-points, spin-polarised, light settings) on 4 vCPUs (AMD EPYC), summing to 5.8 min.", "r²SCAN single point, 2 runs (20 atoms, spin-polarised, light settings): 9 s (121 k-points) and 13 s (144 k-points) on 16 vCPUs (AMD EPYC).", "r²SCAN relaxation (10 atoms, 242 k-points, 5 steps): 21 s on 4 vCPUs (AMD EPYC).", "r²SCAN relaxation (10 atoms, 576 k-points, 4 steps): 10 s on 16 vCPUs (AMD EPYC).", "r²SCAN single point with band energies (10 atoms, 288 k-points, bands at 155 k-points): 10 s on 16 vCPUs (AMD EPYC).", "r²SCAN single point with density of states (10 atoms, 162 k-points, 1,296-point k-mesh for the density of states): 14 s on 4 vCPUs (AMD EPYC).", "r²SCAN+SOC single point with density of states (10 atoms, 162 k-points, 1,296-point k-mesh for the density of states): 23 s on 16 vCPUs (AMD EPYC).", "Together these used 44 vCPU-minutes."]}}